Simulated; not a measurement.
{"formula": "V3AuN", "space_group": "Imma", "property": "orbital make-up of the electronic states", "method": {"name": "r²SCAN, with Löwdin's projections of the states", "program": "our DFT code", "known_error": "In our tests on 61 crystals, our DFT code and VASP agreed within 0.05 eV on a centre and 1 point on a share nine times in ten, but another choice of orbitals often changes a share by 10 to 60% of itself, and typically moves a centre by 0.1 eV, or by 0.3 for an early metal's d and 0.7 for a metal's p."}, "notes": ["Our DFT code projects the states on free atoms' orbitals, made orthogonal by Löwdin's method, and our own script averages over energy, so counts and shares are approximate.", "A shell's centre is the mean energy of the middle 80% of its filled states, over all its element's atoms, and its marks are the means around their 10% and 90% points. Its count includes its share of the bonds, so a formally empty shell has one too.", "What a shell has below the lowest energy that is counted, as in the 2s bands of N, O and F, is left out, so its count can be short.", "Energies are from the Fermi level, and states are counted down to −12 eV. A shell may have gaps between its marks, so its centre is a mean and needn't be a level. Weight in a distant band can pull a mark far out, and the centre too.", "Densities of states are of both spins, and are converged to about 5%, except beside narrow peaks and in dips. Those at the Fermi level are averaged over about 0.1 eV, so beside a steep edge they take in its tail.", "The rest of the states lies in shells that aren't named, such as most elements' outer s, or in no orbital, as between the atoms. Most metals' empty p shells aren't projected on, so their neighbours' counts and shares take in part of that weight.", "These states are calculated without spin–orbit coupling, which would split Au 5d.", "The remaining notes are on the crystal's structure and ground state.", "r²SCAN can give a metal moments that are too large, or that the real one lacks, and can choose the wrong order."], "caution": "The crystal's structure or ground state is in some doubt; see the notes after the results.", "values": {"filled_shells": {"V 3d": {"electrons_per_atom": 3.8, "centre_eV": -2.09, "lower_mark_eV": -6.1, "upper_mark_eV": -0.5}, "Au 5d": {"electrons_per_atom": 9.5, "centre_eV": -5.4, "lower_mark_eV": -6.5, "upper_mark_eV": -3.8}, "N 2p": {"electrons_per_atom": 4.1, "centre_eV": -6.24, "lower_mark_eV": -7.6, "upper_mark_eV": -4.4}}, "states_at_the_fermi_level_per_eV_per_atom": 0.54, "mean_states_per_eV_per_atom_in_ranges_from_the_fermi_level": {"−1.5 to 0 eV": 0.83, "−0.3 to 0 eV": 0.55, "0 to 0.3 eV": 0.55, "0 to 1.5 eV": 0.92}, "shares_at_the_fermi_level_percent": {"V 3d": 87, "Au 5d": 4, "N 2p": 2, "the rest": 8}, "states_at_the_fermi_level_per_eV_per_atom_of_its_element": {"V 3d": 0.78, "Au 5d": 0.095, "N 2p": 0.045}}, "structure": {"cell": {"a": 4.021, "b": 3.989, "c": 15.728}, "sites": [["V", "4e", 0, 0.25, 0.0564], ["V", "4e", 0, 0.25, 0.5644], ["V", "4e", 0, 0.25, 0.807], ["Au", "4e", 0, 0.25, 0.3151], ["N", "4e", 0, 0.25, 0.9328]], "relaxed_in": "r²SCAN", "starting_structure": "a calculated one from the Alexandria database"}, "ground_state": {"method": "r²SCAN", "program": "our DFT code", "energy_above_hull_meV_per_atom": 34, "magnetic_order": "antiferromagnetic"}, "notes_on_the_results": {"notes": ["Within 1.5 eV of the Fermi level the density of states, per eV and atom and averaged over about 0.1 eV, is highest (1.19) at +1.35 eV. Within 1.5 eV of the Fermi level it is lowest (0.50) at −0.35 eV.", "The remaining notes are on the crystal's structure and ground state.", "The crystal lies 34 meV per atom above another structure of this formula, one from our own calculations in space group Pm-3m."]}, "run_times": {"this_property": ["Our DFT code, r²SCAN single point with density of states (10 atoms, 9×9×9 k-mesh, 17×17×17 k-mesh for the density of states, spin-polarised): 5.6 min on 16 vCPUs (Intel Xeon)."]}}